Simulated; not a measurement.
{"formula": "Zn2In2S5", "space_group": "R3m", "property": "point defect", "of": {"defect": "S vacancy", "site": ["S", "3a", 0, 0, 0.951]}, "method": {"name": "HSE06 supercell at one k-point, with the atoms held where r²SCAN+rVV10 left them after a search in PBEsol, and corrected for its size", "program": "VASP 6.6.1, with our DFT code for the band gap and the permittivities, and pydefect 0.10.1 for the correction", "known_error": "Seven anion vacancies' levels were 0.5 eV from measured ones on average."}, "notes": ["Only the nearest neighbours are listed, so longer bonds may be left out."], "caution": "Some of these results are doubtful; see the notes after them.", "values": {"host_band_gap_eV": 0.86, "stable_charges": [2, 0], "further_charges_may_be_stable": true, "transition_levels": [{"charges": "+2/0", "above_valence_band_eV": 0.36, "below_conduction_band_eV": 0.5}]}, "structure": {"cell": {"a": 3.864, "c": 45.492}, "sites": [["Zn", "3a", 0, 0, 0], ["Zn", "3a", 0, 0, 0.1691], ["In", "3a", 0, 0, 0.407], ["In", "3a", 0, 0, 0.585], ["S", "3a", 0, 0, 0.0961], ["S", "3a", 0, 0, 0.2233], ["S", "3a", 0, 0, 0.3522], ["S", "3a", 0, 0, 0.4886], ["S", "3a", 0, 0, 0.951]], "relaxed_in": "r²SCAN+rVV10", "starting_structure": "a calculated one from the Materials Project"}, "ground_state": {"method": "r²SCAN+rVV10", "program": "our DFT code", "energy_above_hull_meV_per_atom": 86, "magnetic_order": "none"}, "notes_on_the_results": {"notes": ["The perfect crystal gains by a distortion that a defect or a carrier set off in another calculation, so it is probably unstable at 0 K, and these numbers are for the undistorted form.", "Charges from +2 to 0 were calculated, in a supercell of 63 atoms whose images lie 10.2 Å apart. There, at one mean-value k-point, away from Γ, VASP relaxed ten defect structures with PBEsol, and then, with r²SCAN+rVV10, the best at each charge that the defect held. A relaxation stops, often at its first step in the second functional, once it is predicted to gain under 4 meV more in the first or 8 meV in the second, and that gain is counted. One that runs out of steps may have up to 50 meV left. The size correction (after Kumagai and Oba) uses a static permittivity of 11.7 to 12.1 by axis, from our DFT code's perturbation theory with r²SCAN. That functional gives this crystal a direct gap of only 0.38 eV, so the permittivity is a rough one, from a coarse k-mesh that avoids the points of high symmetry. Of three sites it is on the one that is lowest at a charge of +2, by 0.16 and 0.47 eV in PBEsol. Its other charges were started only there, and on another site its levels may differ. Of the five sites that S has, only three were calculated.", "VASP then ran HSE06 on three of the defect's structures and on the perfect cell, with the atoms held. Those are the states that were stable in r²SCAN or might become so, and the hybrid hasn't tested any other charge. The valence-band top is the perfect cell's highest level, moved by r²SCAN's step from its k-point to the true top, and the gap of 0.9 eV is HSE06's by our DFT code.", "As the Fermi level rises through the gap, the defect's charge goes from +2 to 0. (+2/0) lies 0.36 eV above the valence-band top and 0.50 eV below the conduction-band bottom. It takes more than one electron at once (negative U), and there the charge +1 lies 0.26 eV higher. No negative state was found to be stable in the gap.", "Counting from the valence-band top, the study from r²SCAN+rVV10's energies, in the same gap, has (+2/0) at 0.24 eV.", "At a charge of +2, its nearest Zn (at first 2.23 Å away) moves about 0.7 Å outwards, and its 3 nearest In (at first 2.68 Å away) move about 0.25 Å outwards. At a charge of 0, one Zn atom nearby moves 1.3 Å towards the site, and then has 3 S at 2.99 Å and 3 In at 3.32 to 3.38 Å.", "No run was made at a negative charge, since the search stops where PBEsol shows no level of the defect's own for more electrons, so such a state isn't ruled out.", "The remaining notes are on the crystal's structure and ground state.", "In r²SCAN+rVV10, a gap as narrow as this crystal's is often half the real one, or less."]}, "run_times": {"this_property": ["Our DFT code, r²SCAN single point, 2 runs (9 atoms): 4 s (64 k-points) and 8 s (200 k-points) on 4 vCPUs (AMD EPYC).", "Our DFT code, r²SCAN single point with band energies, 2 runs (9 atoms, 128 k-points): 7 s (bands at 13 k-points) and 14 s (bands at 88 k-points) on 4 vCPUs (AMD EPYC).", "Our DFT code, HSE06 single point with band energies (9 atoms, 100 k-points, bands at 1 k-point): 58 s on 16 vCPUs (AMD EPYC).", "Our DFT code, r²SCAN single point with band energies (9 atoms, 121 k-points, bands at 4 k-points): 8 s on 4 vCPUs (AMD EPYC).", "Our DFT code, r²SCAN DFPT permittivity and Born charges with their ground state (9 atoms, 49 k-points): 4.4 min on 4 vCPUs (AMD EPYC).", "Our DFT code, r²SCAN DFPT Γ-point phonons with their ground state (9 atoms, 49 k-points): 9.1 min on 16 vCPUs (AMD EPYC).", "pydefect, finite-size charge corrections, 14 runs: 2 to 6 s each on 4 vCPUs, summing to 41 s.", "Its runs, timed or not, include those on the perfect crystal, and the semilocal search for the defect's structures."]}}